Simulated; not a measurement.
{"formula": "Na7Al(CO3)2(HCO3)2F4", "space_group": "P-1", "property": "band gap under pressure", "method": {"name": "r²SCAN, from cells of slightly less and more volume with the shape and atoms relaxed, at 0 K", "program": "dft", "known_error": "In our tests of r²SCAN on nine mostly stiff crystals without moments, the gap's dE/d ln V was on average 1.0 eV from the measured one and its dE/dP 7 meV per GPa, though a soft crystal's error per GPa can be many times that."}, "notes": ["The remaining notes are on the crystal's structure and ground state.", "The gap in r²SCAN is typically 20 to 30% too narrow, by our tests."], "structure": {"cell": {"a": 6.418, "b": 6.602, "c": 8.791, "alpha": 80.32, "beta": 82.55, "gamma": 61.93}, "sites": [["Na", "1a", 0, 0, 0], ["Na", "1c", 0, 0.5, 0], ["Na", "1d", 0.5, 0, 0], ["Na", "2i", 0.3414, 0.3849, 0.6418], ["Na", "2i", 0.3417, 0.8813, 0.6439], ["Al", "1e", 0.5, 0.5, 0], ["H", "2i", -0.0026, 0.7636, 0.5075], ["C", "2i", 0.1754, 0.1126, 0.2998], ["C", "2i", 0.1845, 0.6119, 0.2851], ["O", "2i", 0.0291, 0.7662, 0.6184], ["O", "2i", 0.0273, 0.2591, 0.6615], ["O", "2i", 0.16, 0.132, 0.1568], ["O", "2i", 0.2164, 0.6082, 0.1354], ["O", "2i", 0.3534, 0.4946, 0.3733], ["O", "2i", 0.3596, 0.9929, 0.3732], ["F", "2i", 0.3596, 0.3921, 0.8916], ["F", "2i", 0.3661, 0.7864, 0.8935]], "relaxed_in": "r²SCAN", "starting_structure": "a measured one from the Crystallography Open Database"}, "values": {"gap_slope_with_pressure_meV_per_GPa": 132, "gap_slope_with_log_volume_eV": -6.61, "least_direct_gap_slope_with_log_volume_eV": -6.67, "hydrostatic_bulk_modulus_GPa": 50.1}, "ground_state": {"method": "r²SCAN", "program": "dft", "energy_above_hull_meV_per_atom": 0, "band_gap_eV": 5.77, "magnetic_order": "none"}, "notes_on_the_results": {"notes": ["With 2% less and more volume (steps of 0.02 in ln V), and the shape and atoms relaxed, the pressure changes by +1.06 and −0.95 GPa, which is a bulk modulus of 50.1 GPa. Each 1% of volume changes a by 0.41%, b by 0.53% and c by 0.17%, and the angles too.", "The r²SCAN gap changes by +133 meV when squeezed and by −131 meV when stretched, so dE/d ln V is −6.61 eV and dE/dP is 131.9 meV per GPa.", "The least direct gap changes by +134 meV when squeezed and by −133 meV when stretched, so its dE/d ln V is −6.67 eV and its dE/dP is 133.1 meV per GPa."]}, "run_times": {"this_property": ["r²SCAN relaxation in a fixed cell, 9 runs (30 atoms, 140 k-points): from 27 s (4 steps) to 56 s (7 steps) on 16 vCPUs (AMD EPYC), summing to 6.6 min.", "r²SCAN single point with band energies, 3 runs (30 atoms, 32 k-points, bands at 95 k-points): 15 to 17 s each on 16 vCPUs (AMD EPYC), summing to 48 s.", "Together these used 2.0 vCPU-hours."]}}